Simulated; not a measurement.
{"material": "amorphous Zr₂₉Pb₂₃Bi₁₇Te₃₁ oxide", "family": "optical oxide films and glasses", "design": {"base": "Pb", "second": "Te", "second_percent": 31, "third": "Zr", "third_percent": 29, "fourth": "Bi", "fourth_percent": 17}, "nominal_atomic_percent": {"Bi": 6.33, "O": 62.76, "Pb": 8.57, "Te": 11.55, "Zr": 10.8}, "method": "One cell of this glass, which learned potentials quenched from the melt and DFT then relaxed. One cell's values scatter about the glass's. Springs kept the hot anions from pairing. So fast a quench leaves more disorder than a real glass has, and the composition may really crystallise or unmix. VASP then calculated the cells in r²SCAN+rVV10 at one k-point, without spin. A cell counts as relaxed if no force is over 0.15 eV/Å. A learned potential proposes how the ions follow a strain or a field, and directions in which it slides are pinned. That can leave one cell's modulus a fifth too high. The moduli are Voigt's averages, an upper bound. Neighbours are counted within 1.32 times the cation's usual distance to its three nearest anions, and their means are over the cations. The mean bond length averages each kind of bond's median. The formation energy is from the elements' crystals and molecules, whose runs had their own cutoff and k-meshes, with no correction. The electrons' responses are plain r²SCAN's. ε∞ and the Born charges are from our DFT code, by perturbation theory on a 3×3×3 mesh, and the ions' part of κ from its r²SCAN+rVV10 forces at one k-point. For the charges and the ions' part, our DFT code first relaxed each cell's atoms and volume again, in r²SCAN+rVV10. ε∞, the other values and any relaxed structure shown are of the cells as VASP had relaxed them. The spectrum is VASP's, of independent electrons on a 2×2×2 mesh, with the empty bands raised by HSE06's shift. Tauc's line is fitted where α is 30,000 to 200,000 per cm, and no gap is given where it ends well below the cells' lowest transitions. The index is at 633 nm, from our DFT code's ε∞, with that spectrum's dispersion.", "check_against_measurements": {"summary": "Against measurements on dense films and bulk glasses of oxides and oxynitrides, this method's mean error, and its root-mean-square error in a change, were: density 1% low and 5% (45 cases); Young's modulus 18% low and 21% (29 cases); index 1% high and 3% (34 cases); dielectric constant κ 3% low and 37% (76 cases); Tauc gap 13% low and 23% (31 cases, and 1 with no value). Over amorphous materials of all sorts, they were 1% high and 2% for 50 bond lengths, and 1% high and 13% for 53 coordination numbers. No formation energy or thermal conductivity was compared. Those cases had ε∞, the Born charges and the forces from VASP, so the index and κ with our DFT code's haven't been compared with measurements.", "properties": {"density": {"bar": "met", "least_change_taken_as_resolved": "12%"}, "Young's modulus": {"bar": "missed, with an error in a change of 21% (23% among films), against a bar of 11% and 64% for predicting no change", "least_change_taken_as_resolved": "26%"}, "refractive index": {"bar": "missed, with an error in a change of 4.1% among films, against a bar of 3.5% and 19% for predicting no change", "least_change_taken_as_resolved": "7%"}, "dielectric constant κ": {"bar": "missed, with an error in a change of 37% (45% among films), against a bar of 15% and 90% for predicting no change", "least_change_taken_as_resolved": "57%"}, "Tauc gap": {"bar": "missed, with an error in a change of 23%, against a bar of 9% and 39% for predicting no change", "least_change_taken_as_resolved": "26%"}, "mean bond length": {"bar": "missed, with an error in a change of 2.7% among films, against a bar of 2% and 22% for predicting no change", "least_change_taken_as_resolved": "4%"}, "mean coordination number": {"bar": "missed, with an error in a change of 13% (15% among films), against a bar of 10% and 69% for predicting no change", "least_change_taken_as_resolved": "17%"}}}, "atoms_in_the_cell": {"Bi": 8, "O": 62, "Pb": 8, "Te": 11, "Zr": 10}, "density_g_per_cm3": 6.592, "youngs_modulus_gpa": 50.925, "mean_coordination": 4.946, "mean_bond_length_angstrom": 2.18, "formation_energy_ev_per_atom": -1.938, "static_dielectric_constant": 21.997, "refractive_index": 2.221, "tauc_gap_ev": 3.372, "bulk_modulus_gpa": 41.48, "shear_modulus_gpa": 19.656, "electronic_dielectric_constant": 4.638, "hse06_gap_between_levels_at_gamma_ev": 3.601, "failures": [], "structure_from_the_learned_potential": {"cubic_cell_side_angstrom": 11.991, "positions_angstrom": {"Bi": [[1.674, 1.532, 3.973], [11.748, 6.606, 0.551], [6.363, 10.404, 5.978], [2.49, 4.491, 0.143], [8.143, 11.801, 0.881], [10.23, 3.286, 6.142], [4.76, 11.706, 3.217], [0.312, 1.471, 0.067]], "O": [[6.755, 9.288, 8.589], [7.773, 7.099, 10.324], [4.236, 1.936, 10.543], [3.636, 4.511, 7.19], [7.456, 4.361, 11.636], [2.909, 11.972, 5.045], [9.799, 4.114, 10.297], [11.306, 7.132, 2.658], [5.719, 3.801, 9.751], [8.74, 11.208, 5.325], [2.405, 2.262, 6.011], [8.356, 8.422, 5.606], [2.922, 10.186, 9.64], [4.095, 7.575, 8.503], [5.64, 0.416, 5.368], [6.507, 4.329, 6.712], [3.258, 4.868, 10.144], [3.109, 10.206, 2.738], [6.729, 11.836, 2.361], [5.559, 3.188, 4.617], [7.986, 2.221, 4.507], [0.76, 8.325, 7.653], [0.77, 5.705, 8.343], [8.637, 1.909, 1.851], [4.098, 7.677, 1.569], [9.657, 6.076, 0.316], [11.648, 2.464, 7.496], [5.534, 6.488, 4.507], [6.975, 0.277, 7.538], [1.712, 3.173, 8.857], [4.957, 2.156, 7.377], [8.773, 8.231, 2.221], [7.454, 9.814, 0.221], [10.239, 5.227, 4.417], [9.728, 11.047, 2.125], [0.557, 9.646, 2.461], [4.486, 10.58, 7.223], [2.087, 2.492, 0.206], [9.164, 9.309, 10.17], [10.824, 9.454, 4.577], [8.471, 2.665, 7.25], [2.959, 0.953, 8.499], [10.621, 8.625, 0.433], [1.242, 0.149, 1.685], [1.331, 0.257, 10.587], [6.658, 7.381, 0.801], [4.948, 8.659, 11.036], [0.54, 3.528, 4.567], [3.616, 11.434, 0.408], [5.399, 11.424, 9.837], [10.541, 7.28, 9.021], [7.279, 1.639, 10.041], [10.418, 4.802, 7.664], [0.575, 11.398, 7.706], [0.405, 4.778, 11.064], [11.987, 4.753, 1.949], [4.739, 4.063, 0.36], [5.284, 9.858, 4.14], [0.166, 0.358, 4.726], [7.902, 4.45, 2.581], [2.989, 4.819, 4.72], [11.614, 2.059, 10.024]], "Pb": [[3.83, 7.949, 3.82], [2.332, 6.888, 9.613], [0.562, 9.88, 9.365], [5.611, 6.086, 11.025], [9.919, 0.64, 3.805], [7.912, 4.455, 8.609], [7.994, 6.59, 3.726], [1.129, 10.443, 5.517]], "Te": [[11.937, 5.518, 3.702], [7.178, 2.746, 2.827], [9.258, 4.182, 0.131], [5.808, 2.773, 11.386], [5.442, 8.88, 0.871], [8.396, 8.198, 8.902], [1.92, 10.406, 1.295], [9.634, 9.694, 6.005], [1.903, 4.126, 6.104], [11.507, 6.861, 7.477], [7.217, 11.888, 9.361]], "Zr": [[3.745, 3.195, 8.824], [5.0, 4.864, 5.484], [4.678, 9.346, 9.011], [10.584, 9.169, 2.439], [3.422, 11.985, 10.549], [0.86, 1.237, 8.578], [6.708, 2.282, 6.231], [11.694, 3.997, 9.31], [8.593, 8.19, 0.125], [3.931, 0.516, 6.712]]}}, "structure_relaxed_by_dft": {"cubic_cell_side_angstrom": 11.869, "positions_angstrom": {"Bi": [[1.706, 1.457, 3.833], [11.639, 6.586, 0.575], [6.543, 10.351, 5.949], [2.527, 4.558, 0.191], [8.182, 11.771, 0.816], [10.105, 3.146, 6.071], [4.81, 11.554, 3.2], [0.319, 1.565, 0.206]], "O": [[6.757, 9.229, 8.418], [7.708, 7.099, 10.219], [4.105, 1.855, 10.305], [3.528, 4.479, 7.019], [7.423, 4.235, 11.531], [2.973, 11.77, 4.85], [9.692, 4.163, 10.042], [11.137, 7.019, 2.713], [5.707, 3.693, 9.615], [9.05, 11.57, 5.365], [2.403, 2.16, 5.868], [9.101, 9.401, 7.077], [2.956, 9.93, 9.543], [4.077, 7.403, 8.339], [5.66, 0.365, 5.257], [6.305, 4.233, 6.621], [3.237, 4.94, 10.028], [2.986, 10.077, 2.743], [6.776, 11.84, 2.308], [5.412, 3.036, 4.505], [7.884, 2.273, 4.427], [0.489, 8.436, 7.665], [0.833, 5.751, 8.162], [8.543, 2.079, 1.756], [4.013, 7.655, 1.49], [9.568, 6.011, 0.273], [11.542, 2.376, 7.466], [5.547, 6.336, 4.363], [6.927, 0.239, 7.443], [1.745, 3.052, 8.782], [4.798, 2.026, 7.33], [8.617, 8.103, 2.221], [7.445, 9.803, 0.125], [10.069, 5.008, 4.32], [9.674, 11.003, 2.176], [0.517, 9.502, 2.54], [4.592, 10.376, 7.028], [2.115, 2.554, 0.415], [9.168, 9.156, 9.897], [10.395, 9.214, 4.632], [8.322, 2.66, 7.224], [2.582, 0.433, 8.235], [10.488, 8.591, 0.467], [1.225, 0.078, 1.673], [1.288, 0.269, 10.636], [6.586, 7.346, 0.809], [4.951, 8.511, 10.861], [0.452, 3.347, 4.494], [3.516, 11.126, 0.357], [5.366, 11.253, 9.69], [10.384, 7.094, 8.873], [7.208, 1.479, 10.019], [10.375, 4.749, 7.481], [11.319, 11.324, 8.395], [0.439, 4.831, 10.91], [0.022, 4.683, 1.916], [4.679, 3.944, 0.321], [5.375, 9.687, 4.052], [0.257, 0.121, 4.551], [7.669, 4.546, 2.639], [2.854, 4.675, 4.571], [11.473, 2.155, 10.08]], "Pb": [[3.929, 7.831, 3.772], [2.27, 7.029, 9.511], [11.58, 9.525, 9.659], [5.649, 6.016, 10.886], [9.984, 0.93, 3.598], [7.839, 4.527, 8.448], [7.964, 6.454, 3.781], [1.379, 9.957, 4.654]], "Te": [[11.768, 5.403, 3.669], [7.045, 2.787, 2.773], [9.244, 4.12, 0.002], [5.691, 2.621, 11.202], [5.376, 8.821, 0.8], [8.335, 8.041, 8.618], [1.874, 10.232, 1.227], [10.342, 10.426, 6.13], [1.81, 3.974, 5.995], [11.384, 6.839, 7.305], [7.195, 11.639, 9.256]], "Zr": [[3.706, 3.362, 8.737], [4.866, 4.736, 5.318], [4.667, 9.192, 8.825], [10.331, 9.084, 2.569], [3.308, 11.727, 10.332], [0.607, 1.023, 8.659], [6.594, 2.207, 6.179], [11.655, 4.004, 9.155], [8.496, 8.114, 0.057], [3.805, 0.414, 6.635]]}}, "run_times": ["r²SCAN response to a field in our DFT code, 8 runs (97 to 102 atoms): 37 to 48 s each on one H100.", "r²SCAN+rVV10 relaxation in our DFT code, 4 runs (97 to 102 atoms): 77 to 289 s each on 8 vCPUs (AMD EPYC, Intel Xeon).", "r²SCAN+rVV10 force constants in our DFT code, along moves proposed by the learned potential PET-MAD-S 1.6, 4 runs (97 to 102 atoms): 167 to 487 s each on 8 vCPUs (AMD EPYC, Intel Xeon)."]}